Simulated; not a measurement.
{"formula": "Mg2SiO4", "space_group": "Imma", "property": "point defect", "of": {"defect": "Li on Mg's site", "site": ["Mg", "4a", 0, 0, 0]}, "method": {"name": "HSE06 supercell at one k-point, with the atoms held where r²SCAN left them after a search in PBEsol, and corrected for its size", "program": "VASP 6.6.1, with our DFT code for the band gap and the permittivities, and pydefect 0.10.1 for the correction", "known_error": "Only two deep acceptors' levels were checked, which were 0.06 and 0.13 eV deeper than measured; it binds localised holes less deeply than our study in r²SCAN, by up to 2 eV in the widest gaps."}, "notes": ["Charges from +1 to −1 were calculated, in a supercell of 112 atoms whose images lie 10.0 Å apart. There, at one mean-value k-point, away from Γ, VASP relaxed nine defect structures with PBEsol, and then, with r²SCAN, the best at each charge that the defect held. A relaxation stops, often at its first step in the second functional, once it is predicted to gain under 4 meV more in the first or 8 meV in the second, and that gain is counted. One that runs out of steps may have up to 50 meV left. The size correction (after Kumagai and Oba) uses a static permittivity of 7.4 to 7.9 by axis. Of three sites it is on the one that is lowest at a charge of −1, by 0.33 and 0.38 eV in PBEsol. Its other charges were started only there, and on another site its levels may differ.", "Only the nearest neighbours are listed, so longer bonds may be left out.", "The remaining notes are on the crystal's structure and ground state.", "The measured crystal that matches it was made under high pressure, and may be only metastable at normal pressure.", "A real form can lie above another if it is made at high pressure or temperature. DFT can also misrank two forms, as r²SCAN puts rutile above anatase, and hcp Co above bcc.", "The gap in r²SCAN is typically 20 to 30% too narrow, by our tests."], "caution": "Some of these results are doubtful; see the notes after them.", "structure": {"cell": {"a": 5.7, "b": 11.439, "c": 8.248}, "sites": [["Mg", "4a", 0, 0, 0], ["Mg", "4e", 0, 0.25, 0.0289], ["Mg", "8g", 0.25, 0.6275, 0.25], ["Si", "8h", 0, 0.1198, 0.3831], ["O", "4e", 0, 0.25, 0.2828], ["O", "4e", 0, 0.25, 0.7826], ["O", "8h", 0, 0.0098, 0.2553], ["O", "16j", 0.239, 0.1227, 0.4926]], "relaxed_in": "r²SCAN", "starting_structure": "a measured one from the Crystallography Open Database"}, "values": {"host_band_gap_eV": 6.63, "stable_charges": [0, -1], "further_charges_may_be_stable": true, "transition_levels": [{"charges": "0/-1", "above_valence_band_eV": null, "below_conduction_band_eV": null}]}, "ground_state": {"method": "r²SCAN", "program": "our DFT code", "energy_above_hull_meV_per_atom": 38, "magnetic_order": "none"}, "notes_on_the_results": {"notes": ["VASP then ran HSE06 on two of the defect's structures and on the perfect cell, with the atoms held. Those are the states that were stable in r²SCAN or might become so, and the hybrid hasn't tested any other charge. The valence-band top is the perfect cell's highest level, moved by r²SCAN's step from its k-point to the true top, and the gap of 6.6 eV is HSE06's by our DFT code.", "As the Fermi level rises through the gap, the defect's charge goes from 0 to −1. (0/−1) isn't settled: at a charge of 0, the study in r²SCAN, with self-interaction taken out, traps its hole, and the hybrid binds it less than that study does, and by under 0.6 eV if at all, on a structure from that study. It isn't known whether the defect can turn positive.", "Counting from the valence-band top, the study from r²SCAN's energies, in the same gap, has (0/−1) at 1.34 eV. That study's energy at a charge of 0 isn't plain r²SCAN's, whose self-interaction tends to spread a carrier. The trapped hole's energy is taken from its orbital, as calculated in the same structure without that carrier.", "At a charge of −1, it has 6 O at 2.06 to 2.16 Å, where Mg had 6 O at 2.05 to 2.11 Å.", "With self-interaction taken out, the study in r²SCAN traps a hole 1.34 eV from the valence-band top, at a charge of 0. Methods can differ by half an eV or more on such a carrier, even on one structure.", "These further numbers aren't settled. A state at a charge of 0 isn't counted, since a carrier is bound less than in r²SCAN with its self-interaction taken out. If it is counted, then by HSE06's own states, at 0 and −1, (0/−1) lies 0.45 eV above the valence-band top.", "No starting structure put a second hole into the first one's distortion, so a state with two may lie lower than any here, which would deepen its level or add one.", "HSE06 often makes so wide a gap too narrow, by a few tenths of an eV or, in the widest, by over 2 eV, so levels may lie further from one edge or both than is given, and one just inside the true gap may be missed.", "The remaining notes are on the crystal's structure and ground state.", "The crystal lies 38 meV per atom above another structure of this formula, a measured one (COD 9014297) in space group Pnma."]}, "run_times": {"this_property": ["Our DFT code, r²SCAN single point (28 atoms, 32 k-points): 9 s on 4 vCPUs (Intel Xeon 6975P-C).", "Our DFT code, HSE06 single point (28 atoms, 32 k-points): 71 s on 16 vCPUs (AMD EPYC).", "Our DFT code, r²SCAN single point with band energies (28 atoms, 75 k-points, bands at 4 k-points): 12 s on 4 vCPUs (Intel Xeon 6975P-C).", "Our DFT code, r²SCAN DFPT Γ-point phonons, permittivity and Born charges with their ground state (28 atoms, 32 k-points, further k-points of its own for the field's response): 82 s on 4 vCPUs (AMD EPYC 9R05).", "pydefect, finite-size charge corrections, 16 runs: 2 to 3 s each on 4 vCPUs (Intel Xeon), summing to 35 s.", "Its runs, timed or not, include those on the perfect crystal, and the semilocal search for the defect's structures."]}}